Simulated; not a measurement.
{"formula": "IrO2", "space_group": "P4_2/mnm", "property": "dilute substitutional solute", "of": {"solute": "S"}, "method": {"name": "r²SCAN supercell, relaxed in a fixed cell and corrected for its strain", "program": "dft", "known_error": "In pure non-magnetic metals, plain r²SCAN missed 22 measured heats of solution by 0.13 eV on average and up to 0.5, 32 changes of volume by 0.6 Å³ and up to 3.8, with transition metals' the worst, and 18 bindings with a vacancy by 0.07 eV and up to 0.2, and all three heats at saturation were 0.3 to 0.7 eV too high; no compound was checked."}, "notes": ["One atom of S took the place of one of O or Ir in a supercell of 72 atoms that repeats every 9.5 Å, and the atoms were relaxed in the fixed cell. Each of two unlike sites was calculated.", "No site between the atoms was calculated. Each relaxation kept its starting symmetry, so a lower form with less would have been missed. Zero-point motion and the entropy of vibrations are left out.", "The values leave out spin–orbit coupling."], "caution": "Some of these results are doubtful; see the notes after them.", "values": {"replaces": "O", "heat_of_solution_from_its_element_eV": 0.95, "chemical_potential_of_the_replaced_atom_for_that_heat_from_its_element_eV": -1.42, "heat_of_solution_at_saturation_eV": 1.77, "change_of_volume_Å3_per_solute_atom": 9.3}, "structure": {"cell": {"a": 4.487, "c": 3.162}, "sites": [["Ir", "2a", 0, 0, 0], ["O", "4f", 0.3087, 0.3087, 0]], "relaxed_in": "r²SCAN", "starting_structure": "a measured one from the Crystallography Open Database"}, "ground_state": {"method": "r²SCAN", "program": "dft", "energy_above_hull_meV_per_atom": 0, "magnetic_order": "none"}, "notes_on_the_results": {"notes": ["Its heat of solution on O is 0.95 eV, counted from orthorhombic S₈ (space group Fddd). That is for the growth of the host that favours the solute most, with a chemical potential, counted from the element at 0 K, of −1.42 eV for O, in equilibrium with elemental Ir. It would be 2.94 eV on Ir, in the growth that favours each. At saturation the heat on O is 1.77 eV, with chemical potentials, counted from the elements at 0 K, of −0.73 eV for S and −1.34 eV for O, in equilibrium with solid Ir₂S₃ from the Materials Project and solid Ir₂(SO₄)₃ (structure by analogy). The higher that is, the less dissolves.", "Relaxing moves the nearest atoms: 3 Ir by 0.11 Å outwards on average. By the cell's stress and the host's bulk modulus, each atom of S would swell the crystal by 9.3 Å³, or 88% of a mean atom's volume. For the fixed cell's strain, 0.07 eV has been taken off its energy there. For so large a misfit, larger cells changed the heats by up to 0.2 eV in our tests. No moment was put on the solute."]}, "run_times": {"this_property": ["Choice of a supercell: 2 s on 16 vCPUs (AMD EPYC).", "r²SCAN single point, 7 runs: from 12 s (6 atoms, 2,160 k-points) to 5.4 min (72 atoms, 180 k-points) on 16 vCPUs (AMD EPYC), summing to 13 min.", "r²SCAN relaxation in a fixed cell, 4 runs (72 atoms, 3×3×3 k-mesh): from 39 s (4 steps) to 78 s (6 steps) on 16 vCPUs (AMD EPYC), summing to 3.9 min.", "Together these used 4.4 vCPU-hours.", "Its runs, timed or not, include those on the perfect crystal, but not any shared ones behind its elements' energies and its competing phases."]}}